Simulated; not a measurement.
{"formula": "NiI2", "space_group": "R-3m", "property": "relaxed structure and ground state", "method": {"name": "revPBE+D3", "program": "dft", "in_general": "The crystal is relaxed with density functional theory in a plane-wave PAW code, using revPBE+D3, with spin. That is revPBE, a GGA functional, with the D3(BJ) correction for dispersion forces. DFT starts from a learned potential's guess (PET-MAD or PET-OMat) where that lies near the starting structure, and from the starting structure too where the guess goes far. A few collinear magnetic orders are tried wherever a moment survives, and the relaxation keeps the starting symmetry unless such an order lowers it. All this is at 0 K, for perfectly ordered crystals, without zero-point energy, spin–orbit coupling or a Hubbard U.", "caveats": ["Spin–orbit coupling, which is left out, may narrow or close this gap. In our tests on 207 iodides, pooled over methods from PBE and r²SCAN to hybrids and G₀W₀, it took 0.2 eV off the gap in the median, and up to 0.5."]}, "caution": "Some of these results are doubtful; see the notes after them.", "structure": {"cell": {"a": 3.886, "c": 18.558}, "sites": [["Ni", "3a", 0, 0, 0], ["I", "6c", 0, 0, 0.2519]], "relaxed_in": "revPBE+D3", "starting_structure": "a calculated one from the Materials Project", "before_relaxation": {"space_group": "R-3m", "cell": {"a": 3.955, "c": 21.024}, "sites": [["Ni", "3a", 0, 0, 0], ["I", "6c", 0, 0, 0.2605]]}}, "values": {"volume_Å3_per_atom": 26.97, "density_g_per_cm3": 6.41, "formation_energy_eV_per_atom": -0.127, "band_gap_eV": 0.29, "least_direct_gap_eV": 0.64, "magnetic_order": "antiferromagnetic", "net_spin_moment_μB_per_formula_unit": 0.0, "largest_atomic_spin_moment_μB": 1.21}, "notes_on_the_results": {"notes": ["Relaxed NiI₂: space group R-3m, 3 atoms in the primitive cell, 26.97 Å³ per atom, 6.41 g/cm³", "Neighbours: Ni has 6 I at 2.70 Å [NiI₆ octahedron]. I has 3 Ni at 2.70 Å. The shortest Ni–Ni distance is 3.89 Å.", "The strongest bonds, judged by their lengths, form layers, and the shortest contact between those is I–I at 3.88 Å.", "Formation energy: −0.127 eV per atom, from ferromagnetic fcc Ni (space group Fm-3m) and solid I₂ (space group Cmce).", "D3's coefficients for Ni aren't steady in this crystal. As its lengths go from 85% to 102%, their change moves D3's energy by 11.1 meV per atom, by the program s-dftd3. In our tests of HSE06+D3, crystals in which it moved by over 8 meV per atom typically came out 2% larger in volume than in r²SCAN+rVV10, and others 3% smaller. So this cell and its energy may be false.", "Magnetism: antiferromagnetic, with no net moment. Spins are parallel out to 3.89 Å, and opposed in all of the Ni–Ni pairs at 6.58 Å and in none at 6.73 Å. The spins form alternating (001) layers, 6.2 Å apart. The moments within atomic spheres, whose radii are about 0.4 of each atom's shortest bond and so grow with it, are Ni ±1.21, I ±0.20 μB.", "This is the lowest state found from 11 collinear starts. On the structure relaxed from parallel spins, rougher runs with fewer k-points give the states these energies in meV per Ni, by the share of Ni–Ni pairs that are opposed: this order (none at 3.89 Å and half at 6.74 Å), −38; 2/3 at 3.89 Å and 1/3 at 6.74 Å, −26; 2/3 at 3.89 Å and half at 6.74 Å, −12.0; parallel, 0. With each relaxed and with the full k-points, this state lies 45 meV per Ni below parallel spins. The list leaves out further states, from −5.5 up. In the list, the state at 0 is a metal.", "By our own fit to the orders' energies, the couplings compete. So a non-collinear order, which this search leaves out, may be lower.", "Band gap (revPBE+D3): 0.29 eV, indirect. The least direct gap is 0.64 eV. That is in the zone of the magnetic cell, which is twice as large as the crystal's primitive cell and folds its bands. Spin–orbit coupling, which is left out, may narrow or close this gap. In our tests on 207 iodides, pooled over methods from PBE and r²SCAN to hybrids and G₀W₀, it took 0.2 eV off the gap in the median, and up to 0.5."], "on_the_method": {"caveats": ["By our own fit to the orders' energies, the couplings compete. So a non-collinear order, which this search leaves out, may be lower.", "D3's coefficients for Ni aren't steady in this crystal. As its lengths go from 85% to 102%, their change moves D3's energy by 11.1 meV per atom, by the program s-dftd3. In our tests of HSE06+D3, crystals in which it moved by over 8 meV per atom typically came out 2% larger in volume than in r²SCAN+rVV10, and others 3% smaller. So this cell and its energy may be false.", "D3's coefficients change steeply with this crystal's size, which may have given it a false cell, energy, modulus or magnetic order."]}}, "run_times": {"this_calculation": ["revPBE+D3 single point, 14 runs: from 1 s (3 atoms, 256 k-points, light settings) to 20 s (12 atoms, 64 k-points, spin-polarised, light settings) on 4 vCPUs, summing to 2.1 min.", "revPBE+D3 relaxation, 4 runs (spin-polarised): from 16 s (3 atoms, 500 k-points, 4 steps) to 31 s (3 atoms, 242 k-points, 10 steps) on 4 vCPUs (AMD EPYC), summing to 1.7 min.", "revPBE+D3 relaxation (3 atoms, 2,916 k-points, spin-polarised, 3 steps): 48 s on 16 vCPUs (AMD EPYC).", "revPBE+D3 single point with band energies, 3 runs (6 atoms, 256 k-points, spin-polarised): from 9 s (bands at 29 k-points) to 40 s (bands at 89 k-points) on 4 vCPUs (AMD EPYC), summing to 58 s.", "s-dftd3, D3 dispersion energies at several volumes (3 atoms): 1 s on 4 vCPUs (AMD EPYC).", "Together these used 32 vCPU-minutes."]}}